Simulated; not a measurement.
{"material": "AlN with Y on 33.3% of the cation sites, as a (0001) film at -1% biaxial strain", "wanted": "its permittivity, stiffness and piezoelectric constants", "series": ["AlN with 16 X on cation sites, in a cell of 48 formula units, as a film at -1% strain: the element X changes", "AlN with n Y on cation sites, in a cell of 48 formula units, as a film at -1% strain: the number n changes", "AlN with 16 Y on cation sites, in a cell of 48 formula units, as a film: the strain changes"], "method": "Plane-wave PAW DFT in our DFT code, at 0 K, in a neutral periodic cell of 48 formula units, Al32Y16N48, with a smooth cutoff centred at 570 eV (510 in HSE06). Structures were searched with the learned potential PET-MAD, and relaxed on the forces of r²SCAN+rVV10. The cations are in one fixed quasi-random arrangement. The film is a bulk cell with no surfaces, whose plane is held at this strain from the same composition's stress-free wurtzite phase (positive is tensile). Its height is free. Values in r²SCAN, PBEsol and LDA are each relaxed again in that functional, on its own lattice. Gaps are between the last filled and the first empty level on four k-points that include Γ, after a search for lower electronic states, and HSE06's are on the r²SCAN+rVV10 structures. Optical permittivities and Born charges are by perturbation theory, on k-points that our DFT code refines. The ions' harmonic response, the stiffness and the Berry phases are by finite differences on the k-point (¼, ¼, ¼).", "definitions": "Permittivities are relative and at fixed strain, stiffnesses are at fixed field, and piezoelectric constants are the proper ones. All are those of one domain, with no part from moving walls, hopping defects or a change of phase. Axis 3 is c, from a cation to the anion that it bonds along c, and the tensors are averaged about it. d33f = e33/C33 and e31f = e31 − e33·C13/C33 are a clamped film's, kt² = e33²/(e33² + ε₀·ε33·C33), and the sound speed is the longitudinal one at open circuit. Stiffnesses are the slopes of the stress in the strained state, and C13 is that of σ3. The effective polar frequency is that at which one vibration with all the Born charges' strength would give the ions' part of the permittivity. The shifts are means along axis 3, for a field or a strain along it, and linearity is tested only there. Coordinations are Hoppe's effective ones.", "known_errors": ["Mean errors of r²SCAN+rVV10 against measurements at room temperature, with marks that were set beforehand: undoped wurtzites' stiffness, 5% on 15 values (mark 10%); undoped wurtzites' piezoelectric constants, 17% on 6 values (mark 20%); undoped wurtzites' static permittivity, 8% on 5 values (mark 15%); AlScN's stiffness, 5% on 14 values (mark 10%) and 8% on 6 changes with doping (mark 50%); AlScN's piezoelectric constants e, 10% on 11 values (mark 20%) and 22% on 2 changes with doping (mark 50%); AlScN's piezoelectric constants d, 13% on 7 values (mark 30%); d33 in wurtzite alloys other than AlScN, 57% on 4 values (mark 30%), which misses; their gain in d33, 37% on 6 changes with doping (mark 50%); AlN alloys' coupling, 36% on 7 values (mark 30%) and 65% on 2 changes with doping (mark 50%), which misses; AlN alloys' sound speed, 6% on 5 values (mark 7%) and 20% on 3 changes with doping (mark 50%); AlN alloys' static permittivity, 19% on 8 values (mark 20%); wurtzites' optical permittivity, 12% on 11 values (mark 10%) and 37% on 5 changes with doping (mark 50%), which misses.", "For AlN and its alloys alone, the sizes were off by these amounts: static permittivity −35 to +15% (9 values); constants e −13 to +24% (14 values); constants d −22 to +28% (9 values); coupling −4 to +94% (7 values); stiffness −16 to +14% (19 values); optical permittivity −6 to −3% (3 values).", "Most alloys' measured values are films' or resonators', and laboratories differ by up to about half, so that error may not all be the method's. Strained films, GaN's piezoelectric constants and hosts other than AlN, GaN and ZnO weren't checked against measurements.", "Against denser k-meshes, in three alloys, the semilocal permittivities, stiffnesses and e33 moved by 0.2% at most, and the shears' e by under 2%.", "In 8 polar cells VASP, along our DFT code's patterns of shifts, differed on average by 12.6% in the ions' part of ε33, 1.2% in e33 and 0.3% in C33.", "In 12 nitride alloys, the standard deviation between two or three quasi-random arrangements was 0 to 8% in e33, 1 to 12% in d33f and 0 to 5% in ε33."], "phases": {"wurtzite": {"static_permittivity_33": {"r²SCAN+rVV10": 13.17, "r²SCAN": 13.24, "PBEsol": 13.88, "LDA": 13.57}, "static_permittivity_11": {"r²SCAN+rVV10": 10.32, "r²SCAN": 10.33, "PBEsol": 10.84, "LDA": 10.67}, "optical_permittivity_33": {"r²SCAN+rVV10": 5.25, "r²SCAN": 5.23, "PBEsol": 5.77, "LDA": 5.71}, "optical_permittivity_11": {"r²SCAN+rVV10": 5.18, "r²SCAN": 5.15, "PBEsol": 5.68, "LDA": 5.63}, "e33_C_per_m2": {"r²SCAN+rVV10": 1.91, "r²SCAN": 1.84, "PBEsol": 2.0, "LDA": 2.09}, "e31_C_per_m2": {"r²SCAN+rVV10": -0.88, "r²SCAN": -0.85, "PBEsol": -0.87, "LDA": -0.9}, "e15_C_per_m2": {"r²SCAN+rVV10": -0.53, "r²SCAN": -0.51, "PBEsol": -0.52, "LDA": -0.54}, "d33f_pm_per_V": {"r²SCAN+rVV10": 7.96, "r²SCAN": 7.69, "PBEsol": 9.08, "LDA": 9.06}, "e31f_C_per_m2": {"r²SCAN+rVV10": -1.89, "r²SCAN": -1.81, "PBEsol": -2.0, "LDA": -2.1}, "thickness_coupling_kt2_percent": {"r²SCAN+rVV10": 11.5, "r²SCAN": 10.8, "PBEsol": 12.9, "LDA": 13.6}, "C33_GPa": {"r²SCAN+rVV10": 240, "r²SCAN": 240, "PBEsol": 221, "LDA": 230}, "C11_GPa": {"r²SCAN+rVV10": 259, "r²SCAN": 260, "PBEsol": 248, "LDA": 258}, "C12_GPa": {"r²SCAN+rVV10": 138, "r²SCAN": 135, "PBEsol": 135, "LDA": 142}, "C13_GPa": {"r²SCAN+rVV10": 127, "r²SCAN": 124, "PBEsol": 124, "LDA": 132}, "C44_GPa": {"r²SCAN+rVV10": 68, "r²SCAN": 69, "PBEsol": 65, "LDA": 67}, "sound_speed_along_c_km_per_s": {"r²SCAN+rVV10": 8.1, "r²SCAN": 8.09, "PBEsol": 7.84, "LDA": 7.95}, "gap_eV": {"r²SCAN+rVV10": 3.22, "r²SCAN": 3.25, "PBEsol": 2.72, "LDA": 2.78, "HSE06": 3.96}, "lattice_constants_A": {"r²SCAN+rVV10": [3.312, 5.224], "r²SCAN": [3.317, 5.236], "PBEsol": [3.317, 5.211], "LDA": [3.291, 5.167]}, "what_explains_them_in_r²SCAN+rVV10": {"c_over_a": 1.577, "mean_u": 0.388, "least_and_most_buckling_of_a_column_A": [0.29, 0.77], "volume_per_cation_site_A3": 24.82, "density_g_per_cm3": 4.123, "by_element": {"Al": {"coordination": 3.9, "bond_A": 1.915, "bader_charge_e": 2.48, "born_charge_11_33_e": [2.61, 2.71], "shift_against_N_pm_per_MV_per_cm": 0.28, "shift_against_N_pm_per_percent_of_strain": 0.76}, "Y": {"coordination": 4.0, "bond_A": 2.22, "bader_charge_e": 1.95, "born_charge_11_33_e": [3.21, 3.33], "shift_against_N_pm_per_MV_per_cm": 0.5, "shift_against_N_pm_per_percent_of_strain": 2.28}, "N": {"coordination": 3.4, "bond_A": 1.959, "bader_charge_e": -2.31, "born_charge_11_33_e": [-2.81, -2.92]}}, "mean_stress_in_the_plane_GPa": -2.6, "effective_polar_frequency_11_33_per_cm": [547, 457], "ions'_part_of_the_permittivity_33": {"linear": 7.91, "between fields of ±1 MV/cm": 7.9}, "with_the_ions_clamped": {"e33_C_per_m2": -0.58, "C33_GPa": 365}, "ions'_part_of_e33_C_per_m2": {"linear": 2.49, "between strains of ±0.5%": 2.49}}}}, "changes": {"from": "AlN with Y on 33.3% of the cation sites, as a (0001) film at 0% biaxial strain", "the wurtzite phase's static permittivity along c": {"r²SCAN+rVV10": -0.62, "r²SCAN": -0.65, "PBEsol": -0.7, "LDA": -0.65, "methods_agree_on_the_sign": "yes"}, "the wurtzite phase's e33, in C/m²": {"r²SCAN+rVV10": -0.19, "r²SCAN": -0.2, "PBEsol": -0.23, "LDA": -0.22, "methods_agree_on_the_sign": "yes"}, "the wurtzite phase's d33 with its plane clamped, in pm/V": {"r²SCAN+rVV10": -1.29, "r²SCAN": -1.32, "PBEsol": -1.67, "LDA": -1.56, "methods_agree_on_the_sign": "yes"}, "the wurtzite phase's thickness coupling kt², in %": {"r²SCAN+rVV10": -2.2, "r²SCAN": -2.2, "PBEsol": -2.8, "LDA": -2.7, "methods_agree_on_the_sign": "yes"}, "the wurtzite phase's C33, in GPa": {"r²SCAN+rVV10": 13, "r²SCAN": 13, "PBEsol": 13, "LDA": 12, "methods_agree_on_the_sign": "yes"}}, "r²SCAN+rVV10_structure_of_the_wurtzite_phase": {"cell_A": [[9.937, 0.0, 0.0], [0.0, 11.474, 0.0], [0.0, 0.0, 10.449]], "fractional_positions": {"Al": "0.9998 0.0166 0.9956; 0.1677 0.2412 0.9994; 0.9968 0.1561 0.2463; 0.9926 0.0130 0.5036; 0.1449 0.2568 0.5018; 0.9918 0.1716 0.7498; 0.1593 0.4119 0.7509; 0.9895 0.6753 0.2666; 0.1545 0.9308 0.2636; 0.9855 0.4952 0.5162; 0.9893 0.6702 0.7432; 0.1554 0.9212 0.7513; 0.3317 0.1691 0.2662; 0.5102 0.4051 0.2617; 0.5169 0.2487 0.4898; 0.3373 0.4939 0.0107; 0.5025 0.7440 0.9948; 0.5198 0.9216 0.2631; 0.5207 0.7501 0.5077; 0.5124 0.9075 0.7408; 0.8302 0.2444 0.9889; 0.6758 0.1570 0.2648; 0.6821 0.9956 0.5022; 0.8331 0.2479 0.5081; 0.6761 0.1605 0.7380; 0.8289 0.4113 0.7442; 0.6529 0.4971 0.9937; 0.8434 0.9223 0.2628; 0.6817 0.5020 0.5099; 0.8288 0.7509 0.5109; 0.6744 0.6679 0.7442; 0.8428 0.9246 0.7411", "Y": "0.1544 0.4070 0.2374; 0.9890 0.4918 0.9752; 0.1420 0.7595 0.0115; 0.1544 0.7589 0.4913; 0.3382 0.9916 0.0101; 0.5081 0.2570 0.0150; 0.3456 0.0018 0.4830; 0.3264 0.1621 0.7347; 0.5099 0.4130 0.7403; 0.3435 0.6757 0.2358; 0.3324 0.4902 0.4862; 0.3344 0.6743 0.7568; 0.6726 0.0001 0.9972; 0.8285 0.4078 0.2539; 0.8192 0.7590 0.9880; 0.6728 0.6684 0.2516", "N": "0.9987 0.0012 0.1861; 0.1655 0.2187 0.1838; 0.9896 0.1706 0.4351; 0.1303 0.4126 0.4474; 0.0008 0.0120 0.6865; 0.1365 0.2596 0.6843; 0.9997 0.1771 0.9363; 0.1866 0.4022 0.9492; 0.9882 0.5296 0.1851; 0.1474 0.7669 0.2350; 0.9707 0.6519 0.4498; 0.1432 0.9437 0.4384; 0.9953 0.4988 0.7081; 0.1416 0.7617 0.7079; 0.9865 0.6676 0.9179; 0.1486 0.9369 0.9322; 0.3420 0.0009 0.2377; 0.5069 0.2387 0.2305; 0.3261 0.2005 0.4502; 0.5354 0.4101 0.4449; 0.3345 0.9693 0.6992; 0.5221 0.2314 0.6702; 0.3269 0.1703 0.9455; 0.4913 0.4323 0.9458; 0.3524 0.4796 0.2038; 0.5156 0.7828 0.1696; 0.3581 0.6815 0.4535; 0.5379 0.9033 0.4409; 0.3113 0.4907 0.6951; 0.5268 0.7526 0.6847; 0.3353 0.6594 0.9844; 0.5074 0.8905 0.9182; 0.6780 0.0012 0.2151; 0.8329 0.2252 0.1763; 0.6786 0.1599 0.4465; 0.8319 0.4102 0.4683; 0.6748 0.9975 0.6884; 0.8330 0.2479 0.6900; 0.6784 0.1724 0.9177; 0.7982 0.4012 0.9306; 0.6475 0.4863 0.1758; 0.8520 0.7693 0.2015; 0.6748 0.6629 0.4614; 0.8432 0.9161 0.4503; 0.6916 0.5125 0.6876; 0.8327 0.7579 0.6964; 0.6445 0.6513 0.9293; 0.8578 0.9364 0.9201"}}, "run_times": ["one phase's search with PET-MAD, and its r²SCAN+rVV10 relaxations in our DFT code (96 atoms): 172 s on 4 vCPUs (AMD EPYC).", "one phase's search with PET-MAD, and its r²SCAN+rVV10 relaxations in our DFT code (96 atoms): 146 s on 8 vCPUs (AMD EPYC).", "one phase's r²SCAN+rVV10 relaxations in our DFT code as a clamped film, with starts and steps from PET-MAD (96 atoms): 167 s on 8 vCPUs (AMD EPYC).", "r²SCAN+rVV10 relaxations and responses to fields and strains, for 1 phase, in our DFT code (96 atoms): 576 s on 16 vCPUs (AMD EPYC).", "the phases relaxed again in r²SCAN, in our DFT code, with steps from PET-MAD (96 atoms): 109 s on 8 vCPUs (Intel Xeon).", "r²SCAN relaxations and responses to fields and strains, for 1 phase, in our DFT code (96 atoms): 698 s on 16 vCPUs (AMD EPYC).", "the phases relaxed again in PBEsol, in our DFT code, with steps from PET-MAD (96 atoms): 57 s on 8 vCPUs (AMD EPYC).", "PBEsol relaxations and responses to fields and strains, for 1 phase, in our DFT code (96 atoms): 407 s on 16 vCPUs (AMD EPYC).", "the phases relaxed again in LDA, in our DFT code, with steps from PET-MAD (96 atoms): 70 s on 8 vCPUs (AMD EPYC).", "LDA relaxations and responses to fields and strains, for 1 phase, in our DFT code (96 atoms): 968 s on 16 vCPUs (Intel Xeon).", "HSE06 single points in our DFT code, with a search for lower electronic states (96 atoms): 108 s on 16 vCPUs (AMD EPYC)."]}